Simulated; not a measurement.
{"formula": "SrNiPdZn", "space_group": "R3m", "property": "plasma frequency and Fermi velocity", "method": {"name": "r²SCAN", "program": "The DFT code and BoltzTraP2 26.3.1", "known_error": "In our tests on 28 metals, its plasma frequencies missed the measured ones by 13% in the median and were mostly too high, most of all in the magnets Fe and FeSn, at 1.7 and 2.6 times the measured."}, "notes": ["BoltzTraP2 interpolated the bands from 638 irreducible k-points. The sums over the Fermi surface are at 300 K, without spin–orbit coupling. The plasma frequency is Drude's, unscreened. All electrons are taken to have one mean free path λ, which isn't calculated. Correlations that make electrons heavier are left out."], "structure": {"cell": {"a": 4.286, "c": 15.602}, "sites": [["Sr", "3a", 0, 0, 0], ["Ni", "3a", 0, 0, 0.1869], ["Pd", "3a", 0, 0, 0.8072], ["Zn", "3a", 0, 0, 0.5055]], "relaxed_in": "r²SCAN", "starting_structure": "a calculated one from the Alexandria database"}, "values": {"plasma_frequency_eV": 4.92, "rms_fermi_velocity_1e5_m_per_s": 7.34, "resistivity_times_mean_free_path_1e-16_ohm_m2": 15.2, "lowest_plasma_frequency_eV": 3.52, "highest_plasma_frequency_eV": 5.48, "resistivity_times_mean_free_path_along_best_axis_1e-16_ohm_m2": 12.5, "resistivity_times_mean_free_path_along_worst_axis_1e-16_ohm_m2": 26.7}, "ground_state": {"method": "r²SCAN", "program": "dft", "energy_above_hull_meV_per_atom": 72, "magnetic_order": "none"}, "notes_on_the_results": {"notes": ["The plasma frequency is 5.48 eV in the ab plane and 3.52 along c, with a root mean square of 4.92. On their own k-mesh, these sums have 0.36 states per eV and atom at the Fermi level.", "The resistivity times λ is 12.5 × 10⁻¹⁶ Ω m² in the ab plane and 26.7 along c, with a harmonic mean of 15.2."]}, "run_times": {"this_property": ["r²SCAN single point with band energies, 5 runs (4 atoms, 675 k-points): from 18 s (bands at 133 k-points) to 30 s (bands at 638 k-points) on 4 vCPUs (AMD EPYC), summing to 2.1 min.", "BoltzTraP2, band interpolation and Boltzmann transport, 3 runs (4 atoms, 3 bands): from 8 s (133 irreducible k-points) to 9 s (638 irreducible k-points) on 4 vCPUs (Intel Xeon), summing to 26 s.", "Together these used 10 vCPU-minutes."]}}